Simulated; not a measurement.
{"formula": "LiMnO4·3H2O", "space_group": "P6_3mc", "property": "piezoelectric response", "method": {"name": "r²SCAN+rVV10, from the Berry phases and stresses of strained cells, the Born charges and the vibrations at Γ, at 0 K, with the response to a field in r²SCAN", "program": "dft", "known_error": "In our tests of r²SCAN on three crystals like wurtzite, d₃₃ was 2 to 20% from the measured one, and a soft crystal's coefficients, or those whose electrons' and atoms' parts largely cancel, can be much further off."}, "notes": ["The H nuclei's zero-point motion is left out, and can change the response greatly where a hydrogen bond is short or a group of atoms turns easily.", "The coefficients are the independent ones of one domain, in Voigt's notation, with x along a and y in the plane of a and b. e is for a held strain, and d for a free crystal. Both change sign in the inverted crystal.", "The remaining notes are on the crystal's structure and ground state.", "The gap in r²SCAN+rVV10 is typically 20 to 30% too narrow, by our tests."], "caution": "Some of these results are doubtful; see the notes after them.", "values": {"largest_longitudinal_e_C_per_m2": 0.04, "largest_longitudinal_d_pC_per_N": 1.5, "largest_shear_d_pC_per_N": 4.6, "size_of_hydrostatic_d_pC_per_N": null, "largest_longitudinal_g_mV_m_per_N": 28.3, "largest_thickness_coupling_k2_percent": 0.1, "largest_shear_thickness_coupling_k2_percent": 0.5, "largest_clamped_film_e31f_C_per_m2": 0.08, "largest_harvesting_figure_GPa": 0.11, "e_C_per_m2": {"e15": -0.06, "e31": 0.03, "e33": 0.04}, "d_pC_per_N": {"d15": -4.6, "d31": 0.2, "d33": 1.0}, "elastic_constants_GPa": {"C11": 65.0, "C12": 24.1, "C13": 12.4, "C33": 38.0, "C44": 13.5}}, "structure": {"cell": {"a": 7.6, "c": 5.236}, "sites": [["Li", "2a", 0, 0, 0], ["Mn", "2b", "1/3", "2/3", 0.2407], ["O", "2b", "1/3", "2/3", 0.9378], ["O", "6c", 0.1233, 0.8767, 0.7491], ["O", "6c", 0.4481, 0.5519, 0.3411], ["H", "12d", 0.0663, 0.3357, 0.763]], "relaxed_in": "r²SCAN+rVV10", "starting_structure": "a calculated one from the Materials Project"}, "ground_state": {"method": "r²SCAN+rVV10", "program": "dft", "energy_above_hull_meV_per_atom": 46, "magnetic_order": "none"}, "notes_on_the_results": {"notes": ["The longitudinal e is largest in size along c, at +0.04 C/m². Of that, +0.28 comes from the electrons with the atoms held, and −0.24 from the atoms' shifts, to which the vibration at 981 cm⁻¹ (69% O and 30% Mn, by kinetic energy) gives −0.35.", "A plate's most nearly longitudinal thickness vibration has a coupling k² of up to 0.1%, with the plate's normal along c. Along it, the static permittivity with the cell held is 6.2, and the stiffness against stretching is 38 GPa. A shear thickness vibration's k² is up to 0.5%, with the normal along any direction normal to c. Its motion is along (x, y, z) = (0.00, 0.00, 1.00) if the normal lies along x, with an e of 0.06 C/m² in size and a stiffness at zero field of 13.5 GPa. The static permittivity along that normal is 6.1.", "In a film that its substrate holds in the plane, the transverse coefficient e₃₁,f, which is the charge on its faces for a stretch in the plane, is up to 0.08 C/m² in size, with the film's normal along any direction 51° from c. With that normal, e₃₁,f is +0.08 C/m² for a stretch along (x, y, z) = (−0.63, 0.00, 0.78) if the normal lies between x and z, against +0.03 for one across that. Of the +0.08, +0.29 comes from the electrons with the atoms held, and −0.21 from the atoms' shifts, to which the vibration at 962 cm⁻¹ (66% O and 32% Mn, by kinetic energy) gives −0.17. The harvesting figure e₃₁,f²/ε is up to 0.11 GPa, with the normal along any direction 51° from c, where the film's relative permittivity is 6.1.", "In size, the largest longitudinal d is 1.5 pC/N, along any direction 58° from c. The largest voltage coefficient g of a plate with electrodes on its faces, which is d over the free crystal's permittivity, both along its normal, is 28.3 mV m/N, along any direction 59° from c. The largest shear coefficient of any cut is 4.6 pC/N in size, with the field along any direction normal to c, and the shear in a plane that contains the field. The hydrostatic coefficient is too unsure to count as a result, since a small error in the forces would change it by more than a quarter. For a field along the polar axis, in whichever sense gives the larger result, the least of the three principal strain coefficients is 0.2 pC/N. That is no further from zero than its error of 0.8 pC/N, so its sign isn't settled.", "No total e here reaches 0.1 C/m², and two programs' values can differ by 0.02 C/m², so e and the figures that follow from it are rough.", "Those oversensitive figures came out as follows: the hydrostatic coefficient 1.3 pC/N."]}, "run_times": {"this_property": ["r²SCAN+rVV10 finite-difference Γ-point phonons with their ground state (30 atoms, 80 k-points): 2.9 min on 16 vCPUs (Intel Xeon).", "r²SCAN DFPT permittivity and Born charges with their ground state (30 atoms, 80 k-points, further k-points of its own for the field's response): 18 s on 16 vCPUs (AMD EPYC).", "r²SCAN+rVV10 single point with Berry-phase polarisation, 3 runs (30 atoms, 80 k-points): 12 to 18 s each on 4 vCPUs (Intel Xeon), summing to 42 s.", "r²SCAN+rVV10 single point with Berry-phase polarisation, 2 runs (30 atoms, 80 k-points): 9 to 10 s each on 16 vCPUs (Intel Xeon).", "Together these used 59 vCPU-minutes."]}}